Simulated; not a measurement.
{"formula": "Ba5Y8Mn4O21", "space_group": "I4/m", "property": "lattice thermal conductivity", "of": {"temperature_K": 300}, "method": {"name": "the phonons' Boltzmann equation with three-phonon, four-phonon and isotope scattering but none by spins, and wave-like tunnelling between branches, on forces from r²SCAN+U", "program": "The DFT code, phono3py 4.13 and FourPhonon 1.3, with our own scripts for the force constants", "known_error": "Our test against measurement left out runs that failed such a check."}, "notes": ["The crystal is taken as perfectly ordered, and any mixing of its elements on one kind of site, as in a solid solution, would usually lower the conductivity, and greatly if their masses differ widely.", "An element's sites are numbered in the order in which the structure lists them.", "Wavevectors q are in the reciprocal axes of the conventional cell.", "The remaining notes are on the crystal's structure and ground state.", "In our tests on oxides of divalent Mn or Ni, the gap in r²SCAN with a U was mostly too narrow, by up to 1.8 eV.", "r²SCAN+U can choose the wrong magnetic order, or give one to a crystal that really has none."], "caution": "Some of these results are doubtful; see the notes after them.", "structure": {"cell": {"a": 13.876, "c": 5.751}, "sites": [["Ba", "2a", 0, 0, 0], ["Ba", "8h", 0.139, 0.4657, 0], ["Y", "8h", 0.1696, 0.7519, 0], ["Y", "8h", 0.3582, 0.5889, 0], ["Mn", "8h", 0.0402, 0.2492, 0], ["O", "2b", 0, 0, 0.5], ["O", "8h", 0.038, 0.6269, 0], ["O", "16i", 0.0485, 0.8222, 0.2511], ["O", "16i", 0.1489, 0.2574, 0.2507]], "relaxed_in": "r²SCAN+U (U = 1.7 eV on Mn)", "starting_structure": "a calculated one from the Materials Project"}, "values": {"conductivity_W_per_m_K": null}, "ground_state": {"method": "r²SCAN+U", "program": "dft", "energy_above_hull_meV_per_atom": 0, "magnetic_order": "antiferromagnetic"}, "notes_on_the_results": {"notes": ["The conductivity isn't settled, since the mesh of phonons is too coarse for it.", "The solution itself came to 2.80 W/(m K), as a mean over directions. That and the figures below may be far off, and count as no values. The force constants were fitted to the forces in 20 randomly displaced supercells, with Born charges found by perturbation theory with PBEsol+U, on the crystal as relaxed in that, with a U of 3.9 eV on Mn.", "By direction, the solution came to 2.58 W/(m K) in the plane of a and b, and 3.25 along c.", "The forces are those of the antiferromagnetic state that was calculated, at 0 K. Its spins then have less symmetry than the crystal, so the fit averages the force constants over their domains, and misses the harmonic forces by 0.3%. Heat that the spins carry is left out, and so is their scattering of phonons. That scattering would lower the lattice's part, above all where the spins are disordered. In our test at 300 K, MnF₂, MnO and MnTe, and NiO and Fe₂O₃ with a U, came out at 0.7 to 1.4 times their measured conductivities, but Cr₂O₃ at 3.4 times.", "The heat capacity is 2.41 MJ/(m³ K). In displacements as large as classical thermal motion's, the cubic forces are 14% of the harmonic ones. The strongest bonds set that figure, which says little of a loosely held atom. Over all the modes, most of which carry little heat, the phonons' widths are on average 2.9% of their frequencies. Four-phonon collisions make 7% of the scattering of those that carry the heat.", "Half of the heat is carried by phonons below 47 cm⁻¹, and nine tenths below 186, in a spectrum that reaches 611. Half is carried by free paths of over 41 nm, in modes that hold 0.41% of the heat capacity. Half is carried by phonons that are faster than 2.8 km/s, and half by those that live longer than 13 ps. These medians follow whichever modes still carry the heat, so more scattering can raise them.", "By frequency, in steps of 50 cm⁻¹ from zero, the shares of the heat are 54, 26, 8, 3, 2, 2 and 3%, with 3% above 350. By branch, counted from the lowest at each wavevector, the first 6 carry 23, 25, 23, 4, 2 and 1%, and the other 108 together 23%.", "These are the 8 modes with the largest shares of the heat on this mesh of 126 wavevectors, each with its number of equivalent wavevectors, its frequency, speed and lifetime, and their joint share: branch 3 at q = (1/3, 0, 0), ×4, 47 cm⁻¹, 5.5 km/s, 21 ps, 12.8%; branch 2 at q = (1/3, 0, 1/7), ×8, 41 cm⁻¹, 3.2 km/s, 17 ps, 6.1%; branch 1 at q = (1/3, 0, 0), ×4, 22 cm⁻¹, 2.8 km/s, 31 ps, 4.8%; branch 3 at q = (0, 0, 1/7), ×2, 54 cm⁻¹, 5.7 km/s, 14 ps, 4.7%; branch 2 at q = (1/3, 0, 0), ×4, 24 cm⁻¹, 3.0 km/s, 26 ps, 4.6%; branch 2 at q = (1/3, 1/3, 0), ×4, 38 cm⁻¹, 3.1 km/s, 28 ps, 4.6%; branch 1 at q = (1/3, 0, 1/7), ×8, 33 cm⁻¹, 2.8 km/s, 16 ps, 4.1%; branch 1 at q = (1/3, 1/3, 1/7), ×8, 44 cm⁻¹, 2.9 km/s, 15 ps, 3.9%. The modes nearest Γ also stand for the longer waves that the mesh misses, so their shares, and those of the lowest frequencies, depend on the mesh.", "It would be 6% higher without four-phonon scattering, the same with one isotope of each element, and the same by relaxation times, which treat every collision as resisting the flow. Tunnelling between modes gives 23% of it, or 0.64 W/(m K), which is left out of the shares of the heat above. Our own correction for the longest sound waves, which phono3py's mesh samples poorly, gives 17% of the conductivity. In grains of 100 nm, whose walls scatter every phonon, it is 2.10 W/(m K), or 75% as much. That includes 0.64 W/(m K) of tunnelling, which was calculated again with the walls' scattering added to the modes' widths. Of the heat in those grains, tunnelling aside, half is carried below 57 cm⁻¹ and nine tenths below 265, and the lowest three branches carry 59%. With tunnelling, the conductivity within such a grain is 1.85 W/(m K) along a, 1.85 along b and 2.62 along c. Tunnelling isn't calculated again for the mean values without four-phonon scattering and with one isotope of each element, but is held at 0.64 W/(m K).", "By the fitted force constants, the lowest optical mode at Γ is 69 cm⁻¹, moving the atoms mostly perpendicular to c, with 91% of its kinetic energy on Ba (91% on Ba2); and the lowest mode of the waves that double the cell, at q = (1/2, 1/2, 0), is 43 cm⁻¹, moving the atoms mostly along c, with 41% of its kinetic energy on Y (23% on Y2 and 18% on Y1), 29% on Ba (17% on Ba2 and 12% on Ba1), 18% on O and 12% on Mn. A mode can be low because its atoms are heavy, so these shares needn't show which atom is held most loosely.", "A separate calculation of its harmonic spectrum, by frozen waves, found no imaginary mode at its own wavevectors.", "The remaining notes are on the crystal's structure and ground state.", "In rougher runs, whose k-points may differ, another magnetic order lies only 2.0 meV per Mn above the one that is given, and has a gap in r²SCAN+U that is about 0.3 eV narrower."]}, "run_times": {"this_property": ["Drawing of randomly displaced supercells: 7 s on 4 vCPUs (AMD EPYC).", "r²SCAN+U single point, 22 runs (spin-polarised): from 61 s (228 atoms, 2 k-points) to 5.0 min (380 atoms, 2 k-points) on 16 vCPUs, summing to 50 min.", "r²SCAN+U single point, 2 runs (spin-polarised): 5 s (228 atoms, 2 k-points) and 6 s (380 atoms, 1 k-point) on one H100 GPU.", "PBEsol+U single point, 2 runs (76 atoms, spin-polarised): 55 s (12 k-points) and 1.8 min (48 k-points) on 16 vCPUs (AMD EPYC).", "PBEsol+U relaxation (76 atoms, 12 k-points, spin-polarised, 6 steps): 73 s on 16 vCPUs (AMD EPYC).", "PBEsol+U single point with band energies, 2 runs (76 atoms, 48 k-points, spin-polarised): 4.0 min (bands at 41 k-points) and 5.2 min (bands at 53 k-points) on 16 vCPUs (AMD EPYC).", "PBEsol+U DFPT permittivity and Born charges with their ground state (76 atoms, 18 k-points, further k-points of its own for the field's response, spin-polarised): 9.4 min on 16 vCPUs (AMD EPYC).", "phono3py and FourPhonon, phonon Boltzmann transport with three-phonon scattering and randomly sampled four-phonon processes, after a fit of force constants to given forces (38 atoms, 126 three-phonon q-points): 5.4 min on 16 vCPUs (AMD EPYC).", "Together these used 21 vCPU-hours and 11 s of an H100."]}}